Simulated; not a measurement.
{"formula": "MgCrAu6", "space_group": "P4/mmm", "property": "magnetic ground state among collinear orders", "method": {"name": "r²SCAN", "program": "dft", "known_error": "On metals of V to Ni other than oxides and halides in our tests, it told rightly whether a magnet has a net moment or is an antiferromagnet in 82 of 96, made strong magnets' net moments 14% too large on average, and gave moments to 13 of 22 that have no magnetic order. Its competing phases and elements may have used any of our builds. Put on one zero, their energies agreed within 0.13 meV per atom in nine of ten, but about one magnetic run in fifty ended in another state."}, "notes": ["The moments are spins alone, and a site's is that within a sphere whose radius is about 0.4 of its atom's shortest bond.", "A label such as Au2 counts that element's sites, in the structure's order.", "The values with spin–orbit coupling rest on a further run, with no atom moved and the spins started along c. All the others leave it out.", "The polarisation is averaged over about 0.1 eV.", "Moments that are too large can reverse the polarisation's sign, as they do in iron.", "r²SCAN puts the magnetic metals Cr, Fe and Co too low in energy beside many of their compounds, so one that has been made can seem unstable, most of all where that element is among its competing phases.", "In our tests r²SCAN made most magnetic metals' net moments too large, a few by over half. A weak moment can be several times too large, and even a large one may not be real."], "caution": "Some of these results are doubtful; see the notes after them.", "values": {"magnetic_order": "ferromagnetic", "kind_of_order_is_decided_in_this_method": false, "net_moment_μB_per_formula_unit": 4.49, "magnetisation_T": 0.38, "site_moments_μB": {"Cr": 3.92, "Au2": 0.06, "Au3": 0.05}, "spin_polarisation_at_fermi_level_percent": 0, "with_spin_orbit": {"sizes_of_spin_moments_μB": {"Cr": 3.91}, "net_spin_moment_μB_per_formula_unit": 4.52}, "without_it_on_the_same_k_points": {"sizes_of_spin_moments_μB": {"Cr": 3.94}, "net_spin_moment_μB_per_formula_unit": 4.62}, "list_of_orders": [{"order": "spins opposed in none of the Cr–Cr pairs at 4.09 Å and all at 8.22 Å", "energy_meV_per_magnetic_atom": -5.7}, {"order": "spins opposed in all of the Cr–Cr pairs at 4.09 Å and none at 8.22 Å", "energy_meV_per_magnetic_atom": -4.8}, {"order": "parallel spins", "energy_meV_per_magnetic_atom": 0}, {"order": "spins opposed in all of the Cr–Cr pairs at 4.09 Å and all at 8.22 Å", "energy_meV_per_magnetic_atom": 10.3}]}, "structure": {"cell": {"a": 4.093, "c": 8.215}, "sites": [["Mg", "1a", 0, 0, 0], ["Cr", "1b", 0, 0, 0.5], ["Au", "1c", 0.5, 0.5, 0], ["Au", "1d", 0.5, 0.5, 0.5], ["Au", "4i", 0, 0.5, 0.2509]], "relaxed_in": "r²SCAN", "starting_structure": "a calculated one from the Alexandria database"}, "ground_state": {"method": "r²SCAN", "program": "dft", "energy_above_hull_meV_per_atom": 33}, "notes_on_the_results": {"notes": ["By their coarse meshes of k-points, the list's energies can be several meV off.", "The magnetic order is undecided, since the lowest states are too close to rank with confidence. The values are for one of them.", "This is the lowest state found from seven collinear starts. The list's distances and energies, per Cr, are from rougher runs with fewer k-points, on the structure relaxed from parallel spins. The differences below zero are too small for those runs to tell, and the lowest had no final run. The list leaves out further states, from +23 up."]}}